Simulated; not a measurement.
{"formula": "NaAsS2", "space_group": "P2_1/c", "property": "relaxed structure and ground state", "method": {"name": "PBE+D3", "program": "dft", "in_general": "The crystal is relaxed with density functional theory in a plane-wave PAW code, using PBE+D3, with spin. That is PBE, a GGA functional, with the D3(BJ) correction for dispersion forces. DFT starts from a learned potential's guess (PET-MAD or PET-OMat) where that lies near the starting structure, and from the starting structure too where the guess goes far. A few collinear magnetic orders are tried wherever a moment survives, and the relaxation keeps the starting symmetry unless such an order lowers it. All this is at 0 K, for perfectly ordered crystals, without zero-point energy, spin–orbit coupling or a Hubbard U."}, "structure": {"cell": {"a": 5.734, "b": 11.167, "c": 5.513, "beta": 92.59}, "sites": [["Na", "4e", 0.0133, 0.1245, 0.271], ["As", "4e", 0.4644, 0.141, 0.7757], ["S", "4e", 0.0837, 0.1235, 0.7762], ["S", "4e", 0.4743, 0.6547, 0.1458]], "relaxed_in": "PBE+D3", "starting_structure": "a measured one from the Crystallography Open Database", "before_relaxation": {"space_group": "P2_1/c", "cell": {"a": 5.859, "b": 11.291, "c": 5.569, "beta": 92.95}, "sites": [["Na", "4e", 0.0095, 0.1246, 0.2687], ["As", "4e", 0.4606, 0.1416, 0.7779], ["S", "4e", 0.0922, 0.1242, 0.7753], ["S", "4e", 0.4768, 0.6607, 0.1303]]}}, "values": {"volume_Å3_per_atom": 22.04, "density_g_per_cm3": 3.05, "formation_energy_eV_per_atom": -0.646, "band_gap_eV": 1.27, "least_direct_gap_eV": 1.44, "magnetic_order": "none"}, "measured": ["Measured at an unlisted temperature: a = 5.859 Å, b = 11.291 Å, c = 5.569 Å and β = 92.95° (Palazzi and Jaulmes, Acta Crystallographica B 33, 908, 1977; COD 2107325). The relaxed volume is 4.2% smaller. In the measured cell, the relaxed fractional coordinates put every atom within 0.12 Å of its measured place."], "notes_on_the_results": {"notes": ["Relaxed NaAsS₂: space group P2_1/c, 16 atoms in the primitive cell, 22.04 Å³ per atom, 3.05 g/cm³", "Neighbours: Na has 6 S at 2.78 to 2.97 Å [NaS₆ octahedron, angles 75 to 110°]. As has 3 S (1 at 2.19, 1 at 2.35 and 1 at 2.37 Å) [AsS₃ trigonal pyramid]. S1 has 1 As at 2.19 Å and 4 Na at 2.78 to 2.84 Å. S2 has 2 As at 2.35 and 2.37 Å (102° apart) and 2 Na at 2.87 and 2.97 Å. The shortest Na–Na distance is 3.76 Å.", "DFT ends in this structure both from the starting structure and from a learned potential's guess.", "Formation energy: −0.646 eV per atom, from bcc Na (space group Im-3m), grey As (space group R-3m) and orthorhombic S₈ (space group Fddd).", "Magnetism: no moments survive from a start with parallel spins.", "Band gap (PBE+D3): 1.27 eV, indirect, from a point near k = (0.28, 0, −0.25) to the zone-boundary point k = (0.5, 0, 0). The least direct gap is 1.44 eV, at a point near k = (0.34, 0, −0.17). Here k is in the reciprocal axes of the conventional cell."]}, "run_times": {"this_calculation": ["PBE+D3 single point, 3 runs (16 atoms): from 18 s (24 k-points, spin-polarised) to 23 s (112 k-points) on 4 vCPUs (Intel Xeon), summing to 60 s.", "PBE+D3 relaxation, 2 runs (16 atoms): 18 s (16 k-points, 6 steps) and 32 s (24 k-points, 9 steps) on 4 vCPUs (Intel Xeon).", "PBE+D3 single point with band energies (16 atoms, 24 k-points, bands at 77 k-points): 13 s on 16 vCPUs (AMD EPYC).", "PBE+D3 single point with band energies, 2 runs (16 atoms, 24 k-points): 10 s (bands at 10 k-points) and 17 s (bands at 41 k-points) on 4 vCPUs (Intel Xeon).", "s-dftd3, D3 dispersion energies at several volumes (16 atoms): 1 s on 4 vCPUs (AMD EPYC).", "Together these used 13 vCPU-minutes."]}}